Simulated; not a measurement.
{"material": "YRh₅ on AlGaSb₂(110)", "family": "metallic compounds on III–V and II–VI semiconductors", "design": {"semiconductor": "AlGaSb2", "face": "(110)", "contact": "YRh5"}, "name": "YRh₅ on AlGaSb₂(110)", "semiconductor": "AlGaSb2", "semiconductor_face": "(110)", "contact": "YRh5", "contact_structure": "relaxed from COD 1523668", "contact_space_group": "P6/mmm", "spin": "none, so any magnetic order is left out", "terminating_element": null, "segregated_element": null, "method": "Periodic cells of alternating semiconductor and contact, each with two interfaces and its own orientation of the contact, which takes the strain. The learned potential PET-MAD chose each cell's endings and arrangement. Our DFT code then relaxed all but the semiconductor's middle in r²SCAN (PAW, 480 eV). That build's own runs of the bulk crystals set its energies and levels against tables of the crystals' lattices, energies of formation and HSE06 band edges. Those tables and the comparison with measurements were made beforehand, with older builds of our DFT code. The potential searched each cell twice, on slabs with 6 and with 12 Å of the contact, and the first structure was kept unless the second was over 0.02 J/m² lower by that potential. A barrier joins r²SCAN's Fermi level to the bulk's HSE06 band edges through the electrostatic potential in that middle, with spin–orbit coupling in the valence edge. It and the interface energy are means of the cell's two interfaces. The interface energy is against the bulk semiconductor and a bulk supercell of the strained contact that is free to distort, at the chemical potentials given, which are in the middle of any range that is left free, and against the pure element for any added atoms. That supercell has the area in which the cell was searched, and is at least 8 Å thick. The interface energy with no reservoir has each cell at the potentials that favour it least, of those that the two crystals allow with the difference between the two mixed elements held as given. A relaxation has settled once its forces are under 0.12 eV/Å and the next step promises under 0.03 eV, or once they are under 0.35 eV/Å and two steps have gained under 0.03 eV.", "check_against_measurements": {"summary": "This method failed its comparison with measurements on such contacts. Against 47 published barriers of cleanly laid contacts on III–V crystals, nearly all pure metals and two on an antimony-covered face, it was 0.30 eV off (root mean square), and 0.19 eV too low on average. The difference between two contacts on one crystal was 0.22 eV off, which is worse than the 0.17 eV of predicting none, though the difference between two semiconductors under one metal did beat that. These compounds, the ordered alloys and interface energies are unchecked. So these values are this method's, and aren't known to be a real contact's.", "properties": {}}, "notes": ["every interface is clean and at 0 K; the search lets the outer 3 to 4 Å of each crystal mix, which for a reactive metal can take up most or all of the contact, as that may be only 11 Å thick", "the search is short and can miss the lowest arrangement, and the barriers have no image lowering or band bending", "the k-mesh is shifted to leave out the zone's centre, so states at a band's very edge aren't sampled; a negative barrier means that the Fermi level lies in the band, and its size is rough", "VASP supplied the band edges' small steps from the k-mesh to the true extrema, and the spin–orbit shift", "the two mixed elements' chemical potentials differ as the energies of formation of AlSb and GaSb do, or as nearly as the contact allows", "AlGaSb₂ is an ordered crystal, which stands for the alloy with equal parts", "a parent compound's calculated gap is 0.2 to 0.4 eV too narrow, so this crystal's is probably narrower than the real alloy's"], "caution": "Some of these results are doubtful; see the notes after them.", "electron_barrier_eV": 0.51, "hole_barrier_eV": 0.33, "hse06_band_gap_eV": 0.85, "interface_energy_J_per_m2": -0.83, "interface_energy_with_no_reservoir_J_per_m2": -0.44, "values_are": "means over the cells", "cells_without_a_result": 0, "barrier_standard_error_eV": 0.1, "barrier_standard_error_is": "from the 0.14 eV by which such a contact's cells usually scatter", "chemical_potentials_against_the_elements_eV": {"Al": -0.3, "Ga": -0.23, "Sb": -0.23, "Y": -0.98, "Rh": -0.2}, "cells": [{"contact_face": "(0001)", "contact_strains_percent": [-2.9, -5.1], "area_angstrom2": 107.2, "formula": "Al24Ga28Rh86Sb52Y23", "electron_barrier_eV": 0.54, "hole_barrier_eV": 0.3, "interface_energy_J_per_m2": -0.79, "rough_electron_barriers_at_the_semiconductors_upper_and_lower_faces_from_the_field_in_its_middle_eV": [0.49, 0.6], "k_mesh": [4, 2, 1], "largest_force_eV_per_angstrom": 0.063, "relaxation_settled": true, "thickest_mixed_layer_angstrom": 3.6, "contact_atoms": 109, "contact_atoms_over_3.6_angstrom_from_the_semiconductors": 60, "structure_from_the_learned_potential": {"lattice_angstrom": [[-8.716, 0.0, 0.0], [-4.358, -12.304, 0.0], [4.02, 0.902, 43.524]], "species": ["Rh", "Rh", "Rh", "Rh", "Rh", "Rh", "Rh", "Rh", "Rh", "Rh", "Rh", "Rh", "Rh", "Rh", "Y", "Y", "Y", "Y", "Y", "Rh", "Rh", "Rh", "Rh", "Rh", "Rh", "Ga", "Al", "Ga", "Sb", "Ga", "Sb", "Rh", "Sb", "Rh", "Ga", "Sb", "Rh", "Rh", "Rh", "Rh", "Y", "Sb", "Sb", "Al", "Sb", "Al", "Sb", "Al", "Sb", "Ga", "Sb", "Ga", "Ga", "Sb", "Sb", "Ga", "Sb", "Al", "Sb", "Al", "Sb", "Al", "Sb", "Al", "Ga", "Sb", "Ga", "Sb", "Ga", "Sb", "Ga", "Sb", "Sb", "Al", "Sb", "Al", "Sb", "Al", "Sb", "Al", "Ga", "Sb", "Ga", "Sb", "Ga", "Sb", "Ga", "Sb", "Sb", "Al", "Sb", "Al", "Sb", "Al", "Sb", "Al", "Ga", "Sb", "Ga", "Sb", "Ga", "Sb", "Ga", "Sb", "Al", "Sb", "Sb", "Sb", "Al", "Sb", "Al", "Al", "Ga", "Sb", "Ga", "Ga", "Sb", "Ga", "Sb", "Sb", "Sb", "Sb", "Sb", "Sb", "Al", "Al", "Al", "Y", "Rh", "Rh", "Ga", "Y", "Rh", "Rh", "Rh", "Sb", "Sb", "Al", "Ga", "Ga", "Sb", "Sb", "Rh", "Ga", "Rh", "Rh", "Rh", "Rh", "Rh", "Y", "Y", "Y", "Y", "Y", "Rh", "Rh", "Rh", "Rh", "Rh", "Rh", "Rh", "Rh", "Rh", "Rh", "Rh", "Rh", "Rh", "Rh", "Rh", "Rh", "Rh", "Rh", "Rh", "Rh", "Rh", "Rh", "Rh", "Rh", "Y", "Y", "Y", "Y", "Y", "Rh", "Rh", "Rh", "Rh", "Rh", "Rh", "Rh", "Rh", "Rh", "Rh", "Rh", "Rh", "Rh", "Rh", "Rh", "Rh", "Rh", "Rh", "Rh", "Rh", "Rh", "Rh", "Rh", "Rh", "Rh", "Y", "Y", "Y", "Y", "Y"], "cartesian_positions_angstrom": [[-10.948, -8.933, -16.474], [-8.53, -9.924, -16.342], [-1.986, -3.931, -16.274], [-8.59, -0.299, -16.272], [-10.649, -11.429, -16.282], [-6.525, -1.649, -16.298], [-4.306, -2.784, -16.288], [-6.583, -4.197, -16.302], [-8.696, -5.598, -16.222], [-2.162, -1.354, -16.277], [-2.423, -6.426, -16.216], [-6.268, -11.052, -16.234], [-4.525, -7.795, -16.101], [-7.001, -7.626, -16.021], [-4.579, -5.108, -14.73], [-4.158, -0.062, -14.672], [-8.662, -2.96, -14.624], [-4.013, -10.144, -14.539], [-9.223, -7.949, -14.388], [-2.912, -2.731, -14.027], [-6.968, -9.855, -14.005], [-5.704, -2.495, -13.963], [-7.378, -5.711, -13.919], [-1.113, -0.377, -13.952], [-10.45, -5.314, -13.86], [-7.145, -0.453, -13.868], [-5.945, -7.684, -13.744], [-3.269, -7.347, -13.415], [-8.813, -10.251, -12.177], [-2.751, -1.267, -12.136], [-6.863, -3.852, -12.075], [-5.3, -0.395, -12.054], [-3.282, -4.336, -11.965], [-5.24, -6.044, -11.959], [-9.031, -5.87, -11.959], [-5.788, -11.14, -11.898], [-9.616, -3.251, -11.782], [-4.708, -8.799, -11.766], [-7.578, -7.908, -11.736], [-10.491, -8.302, -11.599], [-11.495, -10.858, -10.757], [-3.606, -7.097, -10.12], [-8.541, -1.4, -9.976], [-9.038, -7.577, -9.788], [-4.338, -1.37, -9.737], [-2.12, -2.957, -9.683], [-6.238, -8.478, -9.566], [-6.452, -2.988, -9.581], [-10.947, -10.644, -7.71], [-8.772, -6.266, -7.69], [-6.537, -10.731, -7.67], [-0.017, 0.003, -7.614], [-4.292, -6.131, -7.615], [-6.558, -4.723, -7.6], [-2.123, -4.569, -7.582], [-8.79, -12.171, -7.549], [-8.716, -7.684, -5.448], [-10.896, -9.228, -5.448], [-4.358, -7.684, -5.448], [-6.537, -9.228, -5.448], [-4.358, -1.532, -5.448], [-6.537, -3.076, -5.448], [-8.716, -1.532, -5.448], [-2.179, -3.076, -5.448], [-8.716, -6.152, -3.269], [-10.896, -10.772, -3.269], [-4.358, -6.152, -3.269], [-6.537, -10.772, -3.269], [-4.358, 0.0, -3.269], [-6.537, -4.62, -3.269], [-0.0, 0.0, -3.269], [-2.179, -4.62, -3.269], [-8.716, -7.684, -1.09], [-10.896, -9.228, -1.09], [-4.358, -7.684, -1.09], [-6.537, -9.228, -1.09], [-4.358, -1.532, -1.09], [-6.537, -3.076, -1.09], [-8.716, -1.532, -1.09], [-2.179, -3.076, -1.09], [-8.716, -6.152, 1.09], [-10.896, -10.772, 1.09], [-4.358, -6.152, 1.09], [-6.537, -10.772, 1.09], [-4.358, 0.0, 1.09], [-6.537, -4.62, 1.09], [-0.0, 0.0, 1.09], [-2.179, -4.62, 1.09], [-8.716, -7.684, 3.269], [-10.896, -9.228, 3.269], [-4.358, -7.684, 3.269], [-6.537, -9.228, 3.269], [-4.358, -1.532, 3.269], [-6.537, -3.076, 3.269], [-8.716, -1.532, 3.269], [-2.179, -3.076, 3.269], [-8.716, -6.152, 5.448], [-10.896, -10.772, 5.448], [-4.358, -6.152, 5.448], [-6.537, -10.772, 5.448], [-4.358, 0.0, 5.448], [-6.537, -4.62, 5.448], [-0.0, 0.0, 5.448], [-2.179, -4.62, 5.448], [-6.587, -2.974, 7.522], [-4.372, -7.81, 7.57], [-8.713, -7.778, 7.588], [-4.362, -1.531, 7.591], [-2.138, -3.036, 7.622], [-8.721, -1.436, 7.676], [-10.891, -9.312, 7.701], [-6.554, -9.352, 7.713], [-4.361, -6.057, 9.502], [-6.531, -4.574, 9.573], [-8.715, -6.094, 9.615], [-8.644, -12.198, 9.652], [-2.181, -4.604, 9.762], [-8.752, -0.084, 10.032], [-6.478, -10.692, 10.068], [-10.937, -10.63, 10.098], [-8.089, -7.581, 11.779], [-4.088, -1.637, 11.822], [-8.74, -2.217, 11.886], [-4.42, -6.619, 12.14], [-6.508, -3.923, 12.15], [-11.235, -8.591, 12.166], [-2.341, -3.92, 12.404], [-8.512, -10.69, 12.517], [-6.49, -5.979, 13.515], [-4.579, -3.513, 13.732], [-8.947, -5.708, 13.81], [-6.422, -1.165, 13.887], [-2.658, -5.857, 13.916], [-4.433, -8.502, 13.942], [-9.627, -8.189, 13.962], [-5.981, -10.765, 14.136], [-11.199, -10.398, 14.198], [-7.054, -8.269, 14.272], [-3.304, -1.243, 14.358], [-9.255, -1.753, 14.428], [-6.507, -4.191, 15.469], [-3.23, -4.333, 15.932], [-7.85, -6.64, 16.003], [-10.42, -6.919, 16.097], [-7.543, -11.842, 16.163], [-7.612, -1.929, 16.234], [-10.41, -11.795, 16.225], [-1.939, -2.051, 16.291], [-11.67, -8.993, 16.331], [-5.03, -7.032, 16.465], [-8.78, -9.403, 16.702], [-4.608, -11.594, 16.801], [-4.753, -1.902, 16.994], [-9.089, -4.306, 17.088], [-2.917, -7.173, 18.372], [-4.508, -4.788, 18.374], [-2.506, -0.779, 18.525], [-6.96, -8.081, 18.524], [-6.947, -5.569, 18.5], [-6.941, -0.487, 18.513], [-9.194, -6.829, 18.483], [-4.602, -9.146, 18.518], [-8.988, -11.731, 18.511], [-6.681, -10.589, 18.504], [-11.045, -10.211, 18.524], [-9.003, -1.946, 18.623], [-6.672, -3.082, 18.581], [-2.509, -3.317, 18.663], [-1.809, -1.915, 20.793], [-10.443, -11.674, 20.76], [-6.11, -9.352, 20.75], [-10.553, -6.754, 20.743], [-6.005, -4.38, 20.712], [-7.447, -1.864, 20.759], [-7.552, -11.74, 20.759], [-11.86, -9.178, 20.747], [-7.748, -6.758, 20.708], [-3.258, -4.548, 20.786], [-9.012, -4.295, 20.522], [-4.626, -1.908, 20.483], [-4.622, -11.743, 20.425], [-8.979, -9.263, 20.374], [-4.848, -6.889, 20.479], [-3.104, -2.866, 22.915], [-7.413, -0.25, 22.891], [-7.491, -10.148, 22.868], [-3.16, -7.635, 22.898], [-7.468, -5.176, 22.849], [-8.963, -2.51, 22.902], [-8.996, -12.428, 22.895], [-4.574, -9.977, 22.854], [-9.121, -7.545, 22.857], [-4.736, -5.119, 22.928], [-6.171, -2.771, 22.912], [-1.83, -0.292, 22.876], [-10.48, -10.06, 22.863], [-6.392, -7.691, 22.885], [-1.891, -5.258, 22.916], [-1.801, -1.872, 25.006], [-10.396, -11.635, 25.028], [-6.04, -9.383, 24.974], [-10.545, -6.84, 25.082], [-6.205, -4.396, 25.065], [-7.473, -1.846, 25.027], [-7.526, -11.738, 25.014], [-11.823, -9.225, 24.987], [-7.838, -6.673, 25.003], [-3.241, -4.522, 25.057], [-9.088, -4.257, 25.31], [-4.637, -1.933, 25.347], [-4.59, -11.745, 25.333], [-8.933, -9.26, 25.341], [-4.852, -6.862, 25.264]]}, "structure_relaxed_in_r2scan": {"lattice_angstrom": [[-8.716, 0.0, 0.0], [-4.358, -12.304, 0.0], [4.03, 0.989, 43.505]], "species": ["Rh", "Rh", "Rh", "Rh", "Rh", "Rh", "Rh", "Rh", "Rh", "Rh", "Rh", "Rh", "Rh", "Rh", "Y", "Y", "Y", "Y", "Y", "Rh", "Rh", "Rh", "Rh", "Rh", "Rh", "Ga", "Al", "Ga", "Sb", "Ga", "Sb", "Rh", "Sb", "Rh", "Ga", "Sb", "Rh", "Rh", "Rh", "Rh", "Y", "Sb", "Sb", "Al", "Sb", "Al", "Sb", "Al", "Sb", "Ga", "Sb", "Ga", "Ga", "Sb", "Sb", "Ga", "Sb", "Al", "Sb", "Al", "Sb", "Al", "Sb", "Al", "Ga", "Sb", "Ga", "Sb", "Ga", "Sb", "Ga", "Sb", "Sb", "Al", "Sb", "Al", "Sb", "Al", "Sb", "Al", "Ga", "Sb", "Ga", "Sb", "Ga", "Sb", "Ga", "Sb", "Sb", "Al", "Sb", "Al", "Sb", "Al", "Sb", "Al", "Ga", "Sb", "Ga", "Sb", "Ga", "Sb", "Ga", "Sb", "Al", "Sb", "Sb", "Sb", "Al", "Sb", "Al", "Al", "Ga", "Sb", "Ga", "Ga", "Sb", "Ga", "Sb", "Sb", "Sb", "Sb", "Sb", "Sb", "Al", "Al", "Al", "Y", "Rh", "Rh", "Ga", "Y", "Rh", "Rh", "Rh", "Sb", "Sb", "Al", "Ga", "Ga", "Sb", "Sb", "Rh", "Ga", "Rh", "Rh", "Rh", "Rh", "Rh", "Y", "Y", "Y", "Y", "Y", "Rh", "Rh", "Rh", "Rh", "Rh", "Rh", "Rh", "Rh", "Rh", "Rh", "Rh", "Rh", "Rh", "Rh", "Rh", "Rh", "Rh", "Rh", "Rh", "Rh", "Rh", "Rh", "Rh", "Rh", "Y", "Y", "Y", "Y", "Y", "Rh", "Rh", "Rh", "Rh", "Rh", "Rh", "Rh", "Rh", "Rh", "Rh", "Rh", "Rh", "Rh", "Rh", "Rh", "Rh", "Rh", "Rh", "Rh", "Rh", "Rh", "Rh", "Rh", "Rh", "Rh", "Y", "Y", "Y", "Y", "Y"], "cartesian_positions_angstrom": [[-10.916, -8.966, -16.398], [-8.578, -10.045, -16.297], [-2.134, -3.946, -16.282], [-8.633, -0.281, -16.261], [-10.704, -11.452, -16.285], [-6.613, -1.676, -16.286], [-4.378, -2.764, -16.212], [-6.59, -4.204, -16.226], [-8.841, -5.459, -16.128], [-2.232, -1.382, -16.259], [-2.461, -6.485, -16.198], [-6.32, -11.119, -16.225], [-4.529, -7.936, -15.934], [-6.739, -6.853, -16.236], [-4.567, -5.114, -14.673], [-4.242, -0.106, -14.637], [-8.744, -2.964, -14.569], [-3.978, -10.216, -14.467], [-9.036, -7.887, -14.504], [-2.931, -2.784, -13.988], [-6.964, -9.908, -14.031], [-5.77, -2.497, -13.928], [-7.363, -5.626, -13.876], [-1.173, -0.371, -13.955], [-10.46, -5.37, -13.832], [-7.224, -0.522, -13.794], [-5.958, -7.696, -13.81], [-3.23, -7.451, -13.585], [-8.793, -10.192, -12.171], [-2.778, -1.284, -12.136], [-6.816, -3.858, -12.01], [-5.353, -0.334, -12.032], [-3.263, -4.373, -11.938], [-5.247, -6.072, -11.961], [-9.014, -5.861, -11.944], [-5.778, -11.146, -11.88], [-9.578, -3.331, -11.768], [-4.702, -8.805, -11.807], [-7.519, -7.874, -11.779], [-10.437, -8.206, -11.742], [-11.472, -10.827, -10.753], [-3.547, -7.128, -10.167], [-8.527, -1.378, -9.98], [-9.016, -7.578, -9.839], [-4.302, -1.396, -9.73], [-2.102, -2.986, -9.704], [-6.217, -8.389, -9.534], [-6.451, -2.973, -9.538], [-10.926, -10.652, -7.714], [-8.782, -6.296, -7.709], [-6.533, -10.71, -7.691], [-0.012, 0.004, -7.622], [-4.311, -6.148, -7.639], [-6.574, -4.735, -7.587], [-2.131, -4.589, -7.589], [-8.757, -12.176, -7.555], [-8.716, -7.684, -5.448], [-10.896, -9.228, -5.448], [-4.358, -7.684, -5.448], [-6.537, -9.228, -5.448], [-4.358, -1.532, -5.448], [-6.537, -3.076, -5.448], [-8.716, -1.532, -5.448], [-2.179, -3.076, -5.448], [-8.716, -6.152, -3.269], [-10.896, -10.772, -3.269], [-4.358, -6.152, -3.269], [-6.537, -10.772, -3.269], [-4.358, 0.0, -3.269], [-6.537, -4.62, -3.269], [0.0, 0.0, -3.269], [-2.179, -4.62, -3.269], [-8.716, -7.684, -1.09], [-10.896, -9.228, -1.09], [-4.358, -7.684, -1.09], [-6.537, -9.228, -1.09], [-4.358, -1.532, -1.09], [-6.537, -3.076, -1.09], [-8.716, -1.532, -1.09], [-2.179, -3.076, -1.09], [-8.716, -6.152, 1.09], [-10.896, -10.772, 1.09], [-4.358, -6.152, 1.09], [-6.537, -10.772, 1.09], [-4.358, 0.0, 1.09], [-6.537, -4.62, 1.09], [0.0, 0.0, 1.09], [-2.179, -4.62, 1.09], [-8.716, -7.684, 3.269], [-10.896, -9.228, 3.269], [-4.358, -7.684, 3.269], [-6.537, -9.228, 3.269], [-4.358, -1.532, 3.269], [-6.537, -3.076, 3.269], [-8.716, -1.532, 3.269], [-2.179, -3.076, 3.269], [-8.716, -6.152, 5.448], [-10.896, -10.772, 5.448], [-4.358, -6.152, 5.448], [-6.537, -10.772, 5.448], [-4.358, 0.0, 5.448], [-6.537, -4.62, 5.448], [0.0, 0.0, 5.448], [-2.179, -4.62, 5.448], [-6.584, -2.984, 7.539], [-4.369, -7.814, 7.569], [-8.716, -7.795, 7.578], [-4.362, -1.526, 7.598], [-2.13, -3.027, 7.621], [-8.711, -1.426, 7.676], [-10.893, -9.334, 7.714], [-6.547, -9.362, 7.719], [-4.379, -6.081, 9.517], [-6.569, -4.617, 9.576], [-8.726, -6.165, 9.635], [-8.677, -12.162, 9.64], [-2.174, -4.653, 9.717], [-8.734, -0.091, 10.036], [-6.472, -10.712, 10.066], [-10.942, -10.607, 10.137], [-8.04, -7.588, 11.833], [-4.02, -1.623, 11.82], [-8.742, -2.189, 11.919], [-4.442, -6.561, 12.173], [-6.545, -3.94, 12.139], [-11.122, -8.428, 12.258], [-2.318, -3.946, 12.316], [-8.446, -10.706, 12.563], [-6.484, -5.972, 13.586], [-4.55, -3.588, 13.604], [-8.886, -5.715, 13.873], [-6.359, -1.245, 13.902], [-2.568, -5.913, 13.868], [-4.393, -8.512, 13.932], [-9.532, -8.206, 14.068], [-5.891, -10.802, 14.135], [-11.157, -10.435, 14.156], [-6.976, -8.299, 14.339], [-3.272, -1.219, 14.373], [-9.229, -1.512, 14.435], [-6.347, -4.214, 15.589], [-3.089, -4.212, 15.732], [-7.813, -6.666, 16.049], [-10.429, -6.933, 16.166], [-7.548, -11.786, 16.165], [-7.591, -1.961, 16.251], [-10.465, -11.769, 16.271], [-1.862, -2.006, 16.326], [-11.68, -9.053, 16.285], [-4.938, -7.058, 16.486], [-8.828, -9.405, 16.726], [-4.646, -11.627, 16.827], [-4.728, -1.823, 16.995], [-9.042, -4.285, 17.068], [-2.736, -7.57, 18.512], [-4.626, -4.571, 17.852], [-2.538, -0.772, 18.555], [-6.969, -8.047, 18.45], [-6.884, -5.543, 18.508], [-6.989, -0.487, 18.553], [-9.155, -6.734, 18.483], [-4.692, -9.194, 18.475], [-9.028, -11.725, 18.545], [-6.771, -10.565, 18.539], [-11.091, -10.24, 18.536], [-9.039, -1.945, 18.621], [-6.693, -3.057, 18.617], [-2.543, -3.359, 18.627], [-1.848, -1.939, 20.814], [-10.469, -11.688, 20.794], [-6.122, -9.229, 20.721], [-10.478, -6.695, 20.77], [-6.107, -4.357, 20.786], [-7.48, -1.856, 20.8], [-7.572, -11.678, 20.776], [-11.97, -9.155, 20.72], [-7.651, -6.72, 20.708], [-3.274, -4.378, 20.851], [-9.039, -4.29, 20.549], [-4.662, -1.871, 20.513], [-4.67, -11.712, 20.466], [-9.04, -9.21, 20.41], [-4.749, -6.75, 20.398], [-3.2, -2.741, 22.95], [-7.514, -0.19, 22.904], [-7.483, -10.082, 22.866], [-3.167, -7.594, 22.902], [-7.516, -5.145, 22.886], [-9.017, -2.546, 22.914], [-8.992, -12.43, 22.9], [-4.64, -9.951, 22.845], [-9.085, -7.539, 22.866], [-4.73, -5.078, 22.936], [-6.186, -2.717, 22.944], [-1.836, -0.244, 22.869], [-10.569, -10.004, 22.846], [-6.324, -7.628, 22.864], [-1.916, -5.194, 22.947], [-1.806, -1.824, 25.012], [-10.42, -11.617, 24.984], [-6.061, -9.239, 24.972], [-10.515, -6.826, 25.071], [-6.235, -4.348, 25.077], [-7.574, -1.824, 25.012], [-7.535, -11.702, 24.998], [-11.905, -9.241, 24.982], [-7.74, -6.712, 24.998], [-3.319, -4.383, 25.091], [-9.137, -4.287, 25.311], [-4.703, -1.867, 25.338], [-4.63, -11.68, 25.299], [-8.975, -9.222, 25.307], [-4.766, -6.776, 25.292]]}}, {"contact_face": "(11-20)", "contact_strains_percent": [-2.9, -4.4], "area_angstrom2": 107.2, "formula": "Al27Ga24Rh66Sb51Y18", "electron_barrier_eV": 0.49, "hole_barrier_eV": 0.36, "interface_energy_J_per_m2": -0.87, "rough_electron_barriers_at_the_semiconductors_upper_and_lower_faces_from_the_field_in_its_middle_eV": [0.54, 0.43], "depth_of_the_deepest_atom_whose_bonding_differs_from_the_bulks_angstrom": 4.3, "k_mesh": [4, 2, 1], "largest_force_eV_per_angstrom": 0.09, "relaxation_settled": true, "thickest_mixed_layer_angstrom": 5.7, "contact_atoms": 84, "contact_atoms_over_3.6_angstrom_from_the_semiconductors": 26, "structure_from_the_learned_potential": {"lattice_angstrom": [[8.716, 0.0, 0.0], [0.0, 12.304, 0.0], [-3.977, 2.173, 39.053]], "species": ["Rh", "Rh", "Rh", "Y", "Y", "Y", "Rh", "Rh", "Rh", "Rh", "Rh", "Rh", "Al", "Rh", "Rh", "Rh", "Rh", "Rh", "Y", "Rh", "Y", "Rh", "Rh", "Sb", "Sb", "Al", "Ga", "Rh", "Y", "Al", "Rh", "Y", "Rh", "Rh", "Rh", "Sb", "Ga", "Sb", "Rh", "Y", "Sb", "Sb", "Sb", "Rh", "Sb", "Ga", "Ga", "Sb", "Al", "Al", "Al", "Sb", "Sb", "Al", "Sb", "Ga", "Sb", "Sb", "Sb", "Ga", "Ga", "Sb", "Ga", "Sb", "Al", "Sb", "Al", "Sb", "Al", "Sb", "Al", "Ga", "Sb", "Ga", "Sb", "Ga", "Sb", "Ga", "Sb", "Sb", "Al", "Sb", "Al", "Sb", "Al", "Sb", "Al", "Ga", "Sb", "Ga", "Sb", "Ga", "Sb", "Ga", "Sb", "Sb", "Al", "Sb", "Al", "Sb", "Al", "Sb", "Al", "Ga", "Sb", "Ga", "Sb", "Ga", "Sb", "Ga", "Sb", "Al", "Al", "Al", "Al", "Sb", "Sb", "Sb", "Sb", "Sb", "Sb", "Rh", "Sb", "Sb", "Ga", "Ga", "Ga", "Sb", "Ga", "Y", "Rh", "Rh", "Rh", "Rh", "Y", "Al", "Rh", "Rh", "Sb", "Rh", "Y", "Y", "Al", "Al", "Sb", "Rh", "Rh", "Al", "Rh", "Rh", "Rh", "Rh", "Rh", "Rh", "Rh", "Rh", "Rh", "Y", "Rh", "Rh", "Y", "Y", "Rh", "Rh", "Rh", "Rh", "Rh", "Rh", "Rh", "Rh", "Rh", "Rh", "Rh", "Rh", "Rh", "Rh", "Rh", "Y", "Y", "Y", "Rh", "Rh", "Rh", "Rh", "Rh", "Rh"], "cartesian_positions_angstrom": [[5.685, 5.879, -18.02], [5.801, 1.905, -19.395], [5.765, 10.193, -18.072], [1.342, 4.081, -18.399], [1.365, 7.946, -18.104], [1.474, -0.263, -18.474], [4.431, 0.166, -18.066], [7.081, 3.631, -17.918], [7.205, 0.174, -17.867], [4.288, 8.002, -18.126], [4.402, 3.602, -17.904], [7.187, 8.062, -18.165], [8.135, 10.276, -17.083], [3.426, 10.26, -16.985], [3.14, 5.73, -16.791], [0.1, 1.909, -16.788], [-0.719, 5.979, -16.756], [2.845, 1.818, -16.628], [5.429, 5.51, -15.307], [5.522, 11.481, -15.838], [5.75, 1.85, -16.049], [1.121, 9.578, -15.545], [1.716, 4.034, -15.389], [3.311, 8.042, -15.539], [7.92, 3.832, -15.272], [3.58, 3.189, -14.065], [2.386, 11.844, -15.518], [8.35, 11.974, -15.301], [6.236, 8.906, -15.411], [1.219, 1.574, -14.56], [4.022, 0.809, -13.941], [0.456, 6.943, -14.523], [3.069, 5.986, -13.818], [3.732, 10.224, -14.016], [6.014, 3.38, -13.31], [6.201, 11.665, -13.393], [0.116, 9.676, -13.31], [1.349, 4.442, -12.74], [-0.081, 11.907, -12.384], [4.609, 1.672, -11.275], [2.593, 8.294, -12.458], [7.791, 1.993, -11.82], [2.492, 11.73, -12.281], [1.779, 1.981, -12.168], [6.728, 7.761, -12.453], [4.658, 5.197, -12.184], [7.456, 5.149, -12.152], [-0.026, 10.754, -9.989], [1.976, 3.041, -9.953], [6.545, 9.182, -10.042], [2.246, 9.276, -9.902], [4.408, 10.912, -9.909], [4.41, 4.472, -9.643], [6.832, 3.15, -9.453], [8.748, 4.911, -9.652], [0.041, 12.203, -7.705], [6.478, 7.781, -7.713], [2.142, 1.551, -7.675], [2.219, 7.756, -7.674], [4.304, 12.284, -7.626], [4.358, 6.177, -7.585], [6.567, 1.4, -7.517], [8.694, 6.347, -7.485], [8.716, 10.772, -5.448], [6.537, 9.228, -5.448], [8.716, 4.62, -5.448], [6.537, 3.076, -5.448], [4.358, 10.772, -5.448], [2.179, 9.228, -5.448], [4.358, 4.62, -5.448], [2.179, 3.076, -5.448], [8.716, 0.0, -3.269], [6.537, 7.684, -3.269], [8.716, 6.152, -3.269], [6.537, 1.532, -3.269], [4.358, 0.0, -3.269], [2.179, 7.684, -3.269], [4.358, 6.152, -3.269], [2.179, 1.532, -3.269], [8.716, 10.772, -1.09], [6.537, 9.228, -1.09], [8.716, 4.62, -1.09], [6.537, 3.076, -1.09], [4.358, 10.772, -1.09], [2.179, 9.228, -1.09], [4.358, 4.62, -1.09], [2.179, 3.076, -1.09], [8.716, 0.0, 1.09], [6.537, 7.684, 1.09], [8.716, 6.152, 1.09], [6.537, 1.532, 1.09], [4.358, 0.0, 1.09], [2.179, 7.684, 1.09], [4.358, 6.152, 1.09], [2.179, 1.532, 1.09], [8.716, 10.772, 3.269], [6.537, 9.228, 3.269], [8.716, 4.62, 3.269], [6.537, 3.076, 3.269], [4.358, 10.772, 3.269], [2.179, 9.228, 3.269], [4.358, 4.62, 3.269], [2.179, 3.076, 3.269], [8.716, 0.0, 5.448], [6.537, 7.684, 5.448], [8.716, 6.152, 5.448], [6.537, 1.532, 5.448], [4.358, 0.0, 5.448], [2.179, 7.684, 5.448], [4.358, 6.152, 5.448], [2.179, 1.532, 5.448], [6.634, 9.27, 7.544], [2.041, 9.482, 7.442], [6.588, 3.153, 7.586], [2.285, 3.093, 7.526], [0.114, 4.624, 7.672], [8.626, 11.017, 7.766], [4.397, 4.689, 7.699], [4.372, 10.81, 7.755], [7.06, 7.379, 9.494], [6.849, 1.697, 9.91], [0.476, 5.966, 9.921], [1.558, 8.387, 9.809], [2.332, 1.745, 9.844], [4.467, 0.217, 9.988], [8.54, 3.818, 10.886], [8.332, 11.256, 10.69], [2.801, 4.99, 10.497], [4.909, 6.633, 10.821], [5.238, 9.674, 10.831], [8.258, 8.712, 11.428], [0.394, 1.307, 11.434], [3.145, 8.048, 11.716], [6.198, 12.224, 11.781], [3.969, 2.846, 12.486], [0.143, 2.917, 13.443], [6.773, 2.712, 12.333], [3.787, 5.716, 13.038], [6.361, 5.129, 12.977], [5.894, 7.792, 12.817], [0.956, 6.287, 12.937], [1.699, 10.228, 12.873], [7.234, 10.267, 13.082], [1.782, 1.035, 13.527], [4.339, 12.134, 13.62], [8.164, 0.24, 13.835], [2.025, 4.048, 14.592], [3.869, 8.1, 14.095], [8.069, 8.086, 14.187], [7.592, 4.189, 15.07], [4.75, 4.129, 15.006], [3.383, 1.896, 15.321], [3.444, 10.266, 15.155], [1.713, 8.334, 15.312], [0.04, 10.299, 15.144], [3.146, 6.141, 15.638], [1.755, 12.112, 15.576], [6.29, 1.594, 15.438], [0.503, 6.107, 15.767], [0.52, 2.085, 15.719], [6.124, 6.682, 15.693], [6.108, 10.206, 16.077], [8.369, 8.35, 16.888], [8.33, 12.148, 16.859], [9.225, 4.066, 17.345], [3.851, 8.36, 16.873], [3.939, 12.15, 16.894], [3.121, 3.962, 17.16], [6.098, 8.168, 18.243], [6.166, 12.216, 18.261], [6.124, 4.12, 17.362], [4.534, 10.214, 18.574], [4.753, 2.064, 17.881], [4.505, 6.062, 17.926], [7.738, 10.196, 18.583], [7.618, 2.1, 17.932], [7.678, 6.073, 17.958], [1.772, 10.242, 18.053], [1.845, 1.546, 18.242], [1.749, 6.633, 18.349], [3.895, 7.995, 19.634], [3.943, 12.474, 19.532], [4.467, 4.057, 19.572], [8.254, 7.959, 19.665], [8.398, 12.439, 19.514], [7.82, 4.106, 19.625]]}, "structure_relaxed_in_r2scan": {"lattice_angstrom": [[8.716, 0.0, 0.0], [0.0, 12.304, 0.0], [-3.979, 2.147, 39.103]], "species": ["Rh", "Rh", "Rh", "Y", "Y", "Y", "Rh", "Rh", "Rh", "Rh", "Rh", "Rh", "Al", "Rh", "Rh", "Rh", "Rh", "Rh", "Y", "Rh", "Y", "Rh", "Rh", "Sb", "Sb", "Al", "Ga", "Rh", "Y", "Al", "Rh", "Y", "Rh", "Rh", "Rh", "Sb", "Ga", "Sb", "Rh", "Y", "Sb", "Sb", "Sb", "Rh", "Sb", "Ga", "Ga", "Sb", "Al", "Al", "Al", "Sb", "Sb", "Al", "Sb", "Ga", "Sb", "Sb", "Sb", "Ga", "Ga", "Sb", "Ga", "Sb", "Al", "Sb", "Al", "Sb", "Al", "Sb", "Al", "Ga", "Sb", "Ga", "Sb", "Ga", "Sb", "Ga", "Sb", "Sb", "Al", "Sb", "Al", "Sb", "Al", "Sb", "Al", "Ga", "Sb", "Ga", "Sb", "Ga", "Sb", "Ga", "Sb", "Sb", "Al", "Sb", "Al", "Sb", "Al", "Sb", "Al", "Ga", "Sb", "Ga", "Sb", "Ga", "Sb", "Ga", "Sb", "Al", "Al", "Al", "Al", "Sb", "Sb", "Sb", "Sb", "Sb", "Sb", "Rh", "Sb", "Sb", "Ga", "Ga", "Ga", "Sb", "Ga", "Y", "Rh", "Rh", "Rh", "Rh", "Y", "Al", "Rh", "Rh", "Sb", "Rh", "Y", "Y", "Al", "Al", "Sb", "Rh", "Rh", "Al", "Rh", "Rh", "Rh", "Rh", "Rh", "Rh", "Rh", "Rh", "Rh", "Y", "Rh", "Rh", "Y", "Y", "Rh", "Rh", "Rh", "Rh", "Rh", "Rh", "Rh", "Rh", "Rh", "Rh", "Rh", "Rh", "Rh", "Rh", "Rh", "Y", "Y", "Y", "Rh", "Rh", "Rh", "Rh", "Rh", "Rh"], "cartesian_positions_angstrom": [[5.685, 5.896, -18.044], [5.849, 1.912, -19.448], [5.766, 10.222, -18.082], [1.34, 4.087, -18.389], [1.362, 7.936, -18.113], [1.504, -0.263, -18.48], [4.441, 0.198, -18.102], [7.12, 3.632, -17.93], [7.224, 0.163, -17.89], [4.277, 8.011, -18.106], [4.434, 3.623, -17.971], [7.217, 8.118, -18.092], [8.147, 10.301, -17.077], [3.449, 10.268, -16.995], [3.172, 5.731, -16.809], [0.108, 1.906, -16.791], [-0.734, 5.968, -16.758], [2.849, 1.872, -16.706], [5.477, 5.625, -15.293], [5.53, 11.535, -15.845], [5.728, 1.871, -16.09], [1.167, 9.605, -15.563], [1.677, 4.097, -15.412], [3.342, 8.047, -15.539], [7.891, 3.818, -15.311], [3.618, 3.279, -14.182], [2.412, 11.886, -15.543], [8.462, 11.99, -15.285], [6.266, 8.959, -15.379], [1.305, 1.65, -14.611], [3.985, 0.883, -13.988], [0.481, 6.965, -14.517], [3.066, 5.966, -13.818], [3.738, 10.241, -14.009], [5.987, 3.411, -13.38], [6.127, 11.685, -13.376], [0.142, 9.711, -13.342], [1.348, 4.395, -12.796], [-0.109, 11.904, -12.353], [4.601, 1.688, -11.354], [2.634, 8.293, -12.451], [7.717, 1.983, -11.827], [2.448, 11.76, -12.347], [1.678, 1.944, -12.142], [6.723, 7.764, -12.453], [4.726, 5.23, -12.182], [7.505, 5.174, -12.19], [-0.015, 10.732, -9.975], [1.993, 3.031, -9.948], [6.541, 9.172, -10.054], [2.266, 9.262, -9.88], [4.418, 10.923, -9.928], [4.403, 4.479, -9.656], [6.77, 3.088, -9.448], [8.707, 4.835, -9.652], [0.034, 12.194, -7.705], [6.472, 7.778, -7.715], [2.134, 1.54, -7.675], [2.204, 7.725, -7.674], [4.297, 12.275, -7.628], [4.36, 6.17, -7.58], [6.552, 1.384, -7.489], [8.669, 6.319, -7.506], [8.716, 10.772, -5.448], [6.537, 9.228, -5.448], [8.716, 4.62, -5.448], [6.537, 3.076, -5.448], [4.358, 10.772, -5.448], [2.179, 9.228, -5.448], [4.358, 4.62, -5.448], [2.179, 3.076, -5.448], [8.716, 0.0, -3.269], [6.537, 7.684, -3.269], [8.716, 6.152, -3.269], [6.537, 1.532, -3.269], [4.358, 0.0, -3.269], [2.179, 7.684, -3.269], [4.358, 6.152, -3.269], [2.179, 1.532, -3.269], [8.716, 10.772, -1.09], [6.537, 9.228, -1.09], [8.716, 4.62, -1.09], [6.537, 3.076, -1.09], [4.358, 10.772, -1.09], [2.179, 9.228, -1.09], [4.358, 4.62, -1.09], [2.179, 3.076, -1.09], [8.716, 0.0, 1.09], [6.537, 7.684, 1.09], [8.716, 6.152, 1.09], [6.537, 1.532, 1.09], [4.358, 0.0, 1.09], [2.179, 7.684, 1.09], [4.358, 6.152, 1.09], [2.179, 1.532, 1.09], [8.716, 10.772, 3.269], [6.537, 9.228, 3.269], [8.716, 4.62, 3.269], [6.537, 3.076, 3.269], [4.358, 10.772, 3.269], [2.179, 9.228, 3.269], [4.358, 4.62, 3.269], [2.179, 3.076, 3.269], [8.716, 0.0, 5.448], [6.537, 7.684, 5.448], [8.716, 6.152, 5.448], [6.537, 1.532, 5.448], [4.358, 0.0, 5.448], [2.179, 7.684, 5.448], [4.358, 6.152, 5.448], [2.179, 1.532, 5.448], [6.665, 9.32, 7.511], [2.001, 9.465, 7.456], [6.591, 3.07, 7.632], [2.301, 3.173, 7.468], [0.084, 4.626, 7.663], [8.637, 11.076, 7.77], [4.453, 4.696, 7.676], [4.348, 10.797, 7.742], [7.089, 7.424, 9.45], [6.963, 1.532, 9.976], [0.458, 5.977, 9.908], [1.516, 8.447, 9.877], [2.43, 1.894, 9.775], [4.431, 0.225, 9.965], [8.502, 3.847, 10.881], [8.31, 11.421, 11.107], [2.822, 5.105, 10.5], [4.927, 6.67, 10.767], [5.227, 9.706, 10.829], [8.194, 8.775, 11.442], [0.588, 1.451, 11.438], [3.17, 8.071, 11.706], [5.962, 12.203, 11.856], [3.944, 2.768, 12.474], [0.189, 2.95, 13.42], [6.794, 2.638, 12.353], [3.744, 5.702, 13.008], [6.296, 5.063, 12.898], [5.899, 7.75, 12.824], [0.926, 6.31, 12.961], [1.68, 10.169, 12.996], [7.157, 10.216, 13.163], [1.745, 1.012, 13.574], [4.26, 12.072, 13.786], [8.13, 0.198, 13.718], [2.029, 4.086, 14.598], [3.853, 8.113, 14.082], [8.079, 8.094, 14.22], [7.589, 4.234, 14.966], [4.742, 4.126, 14.926], [3.384, 1.896, 15.264], [3.401, 10.194, 15.317], [1.693, 8.321, 15.421], [-0.022, 10.308, 15.227], [3.182, 6.165, 15.61], [1.76, 12.1, 15.62], [6.319, 1.64, 15.452], [0.494, 6.077, 15.798], [0.507, 2.092, 15.699], [6.104, 6.675, 15.675], [6.083, 10.215, 16.13], [8.367, 8.319, 16.948], [8.352, 12.177, 16.911], [9.206, 4.045, 17.383], [3.836, 8.313, 16.98], [3.961, 12.174, 16.928], [3.198, 3.974, 17.15], [6.103, 8.164, 18.287], [6.182, 12.188, 18.301], [6.057, 4.094, 17.254], [4.551, 10.207, 18.588], [4.819, 2.041, 17.961], [4.593, 6.058, 18.01], [7.749, 10.181, 18.601], [7.602, 2.124, 17.975], [7.613, 6.029, 17.969], [1.777, 10.227, 18.224], [1.874, 1.576, 18.228], [1.761, 6.562, 18.364], [3.879, 8.011, 19.694], [3.93, 12.456, 19.563], [4.51, 4.03, 19.593], [8.26, 7.923, 19.674], [8.439, 12.433, 19.53], [7.751, 4.112, 19.662]]}}], "notes_on_the_results": {"notes": ["at this strain the contact's ideal crystal is unstable, and distorts in the cell as it does in the bulk; the interface energy is rough, since a thin film needn't distort just as that bulk does, and each 0.03 eV an atom between them is worth about 0.2 J/m², or 26% of the interface energy", "in all of its cells the two crystals have mixed, so the interface isn't abrupt: the barrier there is that of the mixed layer found, and not of the contact's own crystal and face, and the interface energy includes the heat of that reaction, as far as this thin cell and short search let it go", "the search could add or remove atoms at the chemical potentials given, as if from a reservoir, and the interface energy includes what that gained; had the two crystals been their only source, with pure elements left over or the alloy's proportions shifted, the same cells would give −0.44 J/m², or less if those elements reacted in turn", "in cell 1 the thin contact has sheared, changed its structure or lost its order, as most atoms in its middle have left its crystal's sites, and the interface energy includes what that gained"]}, "run_times": ["structure search with the learned potential PET-MAD, 2 runs (186 to 210 atoms): 1,189 to 1,462 s each on 16 vCPUs (AMD EPYC).", "r²SCAN relaxation in our DFT code (186 atoms): 419 s on 60 vCPUs (AMD EPYC).", "r²SCAN single point in our DFT code (186 atoms): 442 s on 60 vCPUs (AMD EPYC).", "structure search with the learned potential PET-MAD, 2 runs (196 to 213 atoms): 2,145 to 2,250 s each on 16 vCPUs (AMD EPYC).", "r²SCAN relaxation of a contact's cell in our DFT code (213 atoms): 533 s on 32 vCPUs (AMD EPYC).", "r²SCAN single point of a contact's cell in our DFT code (213 atoms): 366 s on 60 vCPUs (Intel Xeon).", "r²SCAN single point of the bulk semiconductor in our DFT code (4 atoms): 7 s on 16 vCPUs (Intel Xeon).", "r²SCAN single points of the bulk references in our DFT code, 4 runs (1 to 4 atoms): 5 to 8 s each on 8 vCPUs (AMD EPYC).", "r²SCAN single points of the bulk references in our DFT code, 3 runs (1 to 6 atoms): 5 to 10 s each on 16 vCPUs (AMD EPYC, Intel Xeon).", "relaxation of the strained bulk contact with the learned potential PET-MAD, 2 runs (6 atoms): 16 to 18 s each on 4 vCPUs (Intel Xeon).", "relaxations of a shaken bulk supercell with the learned potential PET-MAD, 2 runs (60 to 72 atoms): 35 to 91 s each on 16 vCPUs (AMD EPYC, Intel Xeon).", "r²SCAN relaxation of a bulk supercell of the contact in our DFT code, 2 runs (60 to 72 atoms): 166 to 253 s each on 16 vCPUs (Intel Xeon).", "r²SCAN single point of a bulk supercell of the contact in our DFT code, 4 runs (60 to 72 atoms): 37 to 89 s each on 16 vCPUs (AMD EPYC, Intel Xeon)."]}